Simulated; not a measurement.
{"formula": "CeZnSbN", "space_group": "P4/nmm", "property": "band gap", "method": {"name": "HSE06, without phonons or spin–orbit coupling, but for the values that name the coupling", "program": "dft", "known_error": "In our three tests on gaps that end in an empty f level, HSE06 without spin–orbit coupling lay 0 to 1.1 eV above the measured optical gap."}, "notes": ["The change that spin–orbit coupling makes to the gap is from HSE06 made self-consistent with it."], "caution": "Some of these results are doubtful; see the notes after them.", "structure": {"origin_choice": 2, "cell": {"a": 4.111, "c": 9.586}, "sites": [["Ce", "2c", 0.25, 0.25, 0.3901], ["Zn", "2a", 0.75, 0.25, 0], ["Sb", "2c", 0.25, 0.25, 0.8161], ["N", "2b", 0.75, 0.25, 0.5]], "relaxed_in": "r²SCAN", "starting_structure": "a calculated one, made by putting other elements into a structure from the Materials Project or the Crystallography Open Database and relaxing it with the learned potential PET-OMat"}, "values": {"band_gap_eV": 0.35, "gap_type": "direct", "valence_top_at": "Γ", "conduction_bottom_at": "Γ", "least_direct_gap_eV": 0.35, "band_gap_with_spin_orbit_eV": 0.17, "least_direct_gap_with_spin_orbit_eV": 0.17}, "ground_state": {"method": "r²SCAN", "program": "dft", "energy_above_hull_meV_per_atom": 0, "band_gap_eV": 0.12, "band_gap_with_spin_orbit_eV": 0.0, "magnetic_order": "none"}, "notes_on_the_results": {"notes": ["In so narrow a gap the coupling may have inverted the bands, which this calculation doesn't check.", "The remaining notes are on the crystal's structure and ground state.", "Spin–orbit coupling takes the ground state's density of states at the Fermi level from 0.00 to 0.55 per eV per atom."]}, "run_times": {"this_property": ["HSE06 single point with band energies, 4 runs (8 atoms, 147 k-points): from 78 s (bands at 5 k-points) to 3.3 min (bands at 7 k-points) on 16 vCPUs, summing to 8.3 min.", "HSE06 single point (8 atoms, 147 k-points): 42 s on 16 vCPUs (Intel Xeon).", "HSE06+SOC single point with band energies, 3 runs (8 atoms, 147 k-points): from 5.2 min (bands at 1 k-point) to 8.7 min (bands at 5 k-points) on 16 vCPUs (AMD EPYC), summing to 22 min.", "Together these used 8.2 vCPU-hours."]}}